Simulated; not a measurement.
{"formula": "Sb2O3", "space_group": "Pccn", "property": "lattice thermal conductivity", "of": {"temperature_K": 300}, "method": {"name": "the phonons' Boltzmann equation by relaxation times, with three-phonon and isotope scattering, and wave-like tunnelling between branches, on forces from r²SCAN", "program": "The DFT code and phono3py 4.13, with our own scripts for the force constants", "known_error": "In our tests near 300 K, some in PBEsol, crystals that were too anharmonic for this method or had imaginary modes came out at 0.3 to 4 times the measured value."}, "notes": ["An element's sites are numbered in the order in which the structure lists them.", "The values leave out spin–orbit coupling.", "The remaining notes are on the crystal's structure and ground state.", "The gap in r²SCAN is typically 20 to 30% too narrow, by our tests."], "caution": "Some of these results are doubtful; see the notes after them.", "values": {"conductivity_W_per_m_K": null}, "structure": {"cell": {"a": 5.029, "b": 12.519, "c": 5.438}, "sites": [["Sb", "8e", 0.0465, 0.1274, 0.1786], ["O", "4c", 0.25, 0.25, 0.0247], ["O", "8e", 0.152, 0.0592, 0.8567]], "relaxed_in": "r²SCAN", "starting_structure": "a measured one from the Crystallography Open Database"}, "ground_state": {"method": "r²SCAN", "program": "dft", "energy_above_hull_meV_per_atom": 0, "magnetic_order": "none"}, "notes_on_the_results": {"notes": ["The conductivity isn't settled, since the fitted force constants give imaginary phonons, among them one of 3i cm⁻¹ at Γ, with 77% of its kinetic energy on Sb and 23% on O (13% on O2), which may be the fit's error or a real instability.", "With the imaginary modes simply left out, phono3py gives 1.3 W/(m K) at 300 K, as a mean over directions, with principal values from 0.75 to 1.7. That is by relaxation times and tunnelling, and without four-phonon scattering. It may be far off, and counts as no value. In our test in DFT, five real crystals with modes of up to 110i cm⁻¹ came out at 0.3 to 1.9 times their measured conductivities.", "In its harmonic spectrum, by frozen waves, a mode at Γ or on the zone's boundary is too soft, beside the calculation's noise, to be sure of its frequency or that it's real."]}, "run_times": {"this_property": ["Drawing of randomly displaced supercells: 2 s on 4 vCPUs (AMD EPYC).", "r²SCAN single point, 52 runs: from 10 s (100 atoms, 2 k-points) to 40 s (100 atoms, 2×2×2 k-mesh) on 16 vCPUs, summing to 13 min.", "r²SCAN single point, 22 runs: from 21 s (60 atoms, 3 k-points) to 30 s (80 atoms, 2 k-points) on 4 vCPUs (AMD EPYC), summing to 9.9 min.", "r²SCAN DFPT permittivity and Born charges with their ground state (20 atoms, 48 k-points, further k-points of its own for the field's response): 29 s on 16 vCPUs (AMD EPYC).", "phono3py, harmonic phonons, after a fit of force constants to given forces (20 atoms, 243 q-points): 62 s on 16 vCPUs (AMD EPYC).", "phono3py, phonon Boltzmann transport by relaxation times with three-phonon scattering, after a fit of force constants to given forces (20 atoms, 243 q-points): 1.8 min on 16 vCPUs (AMD EPYC).", "Together these used 5.0 vCPU-hours."]}}